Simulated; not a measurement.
{"formula": "LiIrCl6", "space_group": "C2", "property": "altermagnetism and spin splitting", "method": {"name": "r²SCAN+rVV10", "program": "dft", "known_error": "Its classing of a given order agreed with a second analysis for all 137 antiferromagnets in our tests, so it is as sure as the calculated order and structure."}, "notes": ["These values belong to the calculated collinear order, which may well not be the real one, and another order would have others.", "In the calculated order, spins are opposed in all of the Ir–Ir pairs at 5.93 Å and in none at 6.05 Å. The real crystal's pattern can be another.", "The values leave out spin–orbit coupling.", "The remaining notes are on the crystal's structure and ground state.", "Without a U, r²SCAN+rVV10 can turn an insulating oxide or halide with moments into a metal.", "The magnetic orders were compared without spin–orbit coupling, which is strong on Ir, and can change which is lowest.", "r²SCAN+rVV10 can give a metal moments that are too large, or that the real one lacks, and can choose the wrong order."], "caution": "The crystal's structure or ground state is in some doubt; see the notes after the results.", "structure": {"cell": {"a": 6.044, "b": 10.48, "c": 5.934, "beta": 109.95}, "sites": [["Li", "2a", 0, 0, 0], ["Ir", "2a", 0, 0.331, 0], ["Cl", "4c", 0.2331, 0.3321, 0.7648], ["Cl", "4c", 0.2321, 0.1751, 0.2417], ["Cl", "4c", 0.2366, 0.4859, 0.2405]], "relaxed_in": "r²SCAN+rVV10", "starting_structure": "a guess, made by putting other elements into another crystal's structure, and relaxing or resizing it with learned potentials"}, "values": {"is_altermagnet": false, "largest_spin_moment_within_a_sphere_μB": 0.8}, "ground_state": {"method": "r²SCAN+rVV10", "program": "dft", "energy_above_hull_meV_per_atom": 10, "magnetic_order": "antiferromagnetic"}, "notes_on_the_results": {"notes": ["It isn't an altermagnet, since a translation takes one spin's atoms to the other's, which makes the two spins' bands the same at every k-point. None of the orders that were searched is one.", "The remaining notes are on the crystal's structure and ground state.", "Spin–orbit coupling takes the ground state's density of states at the Fermi level from 0.44 to 0.22 per eV per atom.", "By the formula's charges, its Ir has four 5d electrons, and in an octahedron spin–orbit coupling usually leaves such an ion with no moment (J = 0). So the real crystal may well have no moments on Ir, and no order of them. In our tests K₂OsBr₆ and Ba₂YIrO₆ kept their moments even with the coupling, though both are really non-magnetic (Warzanowski et al., doi:10.1103/PhysRevB.108.125120, 2023; and Hammerath et al., arXiv:1707.06027, 2017)."]}}